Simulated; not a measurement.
{"material": "Nb on AlGaSb₂(110)", "family": "semiconductors under one contact", "design": {"semiconductor": "AlGaSb2", "face": "(110)", "contact": "Nb"}, "name": "Nb on AlGaSb₂(110)", "semiconductor": "AlGaSb2", "semiconductor_face": "(110)", "contact": "Nb", "contact_structure": "bcc", "contact_space_group": "Im-3m", "spin": "none, so any magnetic order is left out", "terminating_element": null, "segregated_element": null, "method": "Periodic cells of alternating semiconductor and contact, each with two interfaces and its own orientation of the contact, which takes the strain. The learned potential PET-MAD chose each cell's endings and arrangement. Our DFT code then relaxed all but the semiconductor's middle in r²SCAN (PAW, 480 eV). A barrier joins r²SCAN's Fermi level to the bulk's HSE06 band edges through the electrostatic potential in that middle, with spin–orbit coupling in the valence edge. It and the interface energy are means of the cell's two interfaces. The interface energy is against the bulk semiconductor and the strained contact, whose strain energy is the learned potential's, at the chemical potentials given, which are in the middle of any range that is left free, and against the pure element for any added atoms. That with no reservoir has each cell at the potentials that favour it least, of those that the two crystals allow with the difference between the two mixed elements held as given. A relaxation has settled once its forces are under 0.12 eV/Å and the next step promises under 0.03 eV, or once they are under 0.35 eV/Å and two steps have gained under 0.03 eV.", "check_against_measurements": {"summary": "The calculated electron barriers were compared with 84 published values, for cleanly laid metals and a few silicides on 16 semiconductors, and their difference between two semiconductors under one contact was 0.42 eV off (root mean square), or 0.38 eV without two partly finished cases. Diamond, SiC, GaN and ZnO were then set aside, as their barriers had been 0.6 to 1.2 eV off in separate checks of changing the contact, and on the other eleven it was 0.30 eV off, against 0.58 eV for predicting none, with barriers that were 0.16 eV too low on average, and nearly 0.4 eV on ZnS, ZnTe and CdTe. The difference between two contacts on one III–V crystal was worse than predicting none, and so was that between two nitrides or other such compounds on Si or Ge. On Ge, counting a later comparison, six of the seven contacts that were calculated under 0.35 eV measure 0.49 to 0.60. The ordered alloys, InAs, GaSb, AlSb, AlP, BP, BAs, BeTe, CdSe, the polar faces of CdS, compound contacts on any of these but Si and Ge, hole barriers, interface energies and the effect of changing the face are unchecked.", "properties": {"electron barrier": {"bar": "missed, with an error in a change of 0.42 eV, against a bar of 0.40 and 1.50 for predicting no change, once two partly finished cases are counted", "least_change_taken_as_resolved": "0.45 eV"}}, "failed": {"a barrier's change between two contacts on one III–V crystal": "an error in a change of 0.22 eV, against a bar of 0.40 and 0.17 for predicting no change", "a barrier's change between two nitrides or other such compounds on Si or Ge": "an error in a change of 0.36 eV, against a bar of 0.40 and 0.26 for predicting no change"}}, "notes": ["every interface is clean and at 0 K; the search lets the outer 3 to 4 Å of each crystal mix, which for a reactive metal can take up most or all of the contact, as that may be only 11 Å thick", "the search is short and can miss the lowest arrangement, and the barriers have no image lowering or band bending", "the k-mesh is shifted to leave out the zone's centre, so states at a band's very edge aren't sampled; a negative barrier means that the Fermi level lies in the band, and its size is rough", "VASP supplied the band edges' small steps from the k-mesh to the true extrema, and the spin–orbit shift", "the two mixed elements' chemical potentials differ as the energies of formation of AlSb and GaSb do, or as nearly as the contact allows", "AlGaSb₂ is an ordered crystal, which stands for the alloy with equal parts", "a parent compound's calculated gap is 0.2 to 0.4 eV too narrow, so this crystal's is probably narrower than the real alloy's"], "caution": "Some of these results are doubtful; see the notes after them.", "electron_barrier_eV": 0.29, "hole_barrier_eV": 0.55, "hse06_band_gap_eV": 0.85, "interface_energy_J_per_m2": 0.56, "interface_energy_with_no_reservoir_J_per_m2": 0.59, "values_are": "means over the cells", "cells_without_a_result": 0, "barrier_standard_error_eV": 0.08, "barrier_standard_error_is": "from the 0.14 eV by which such a contact's cells usually scatter", "chemical_potentials_against_the_elements_eV": {"Al": -0.3, "Ga": -0.23, "Sb": -0.23, "Nb": 0.0}, "cells": [{"contact_face": "(211)", "contact_strains_percent": [2.7, -2.3], "area_angstrom2": 107.2, "formula": "Al24Ga28Nb78Sb52", "electron_barrier_eV": 0.37, "hole_barrier_eV": 0.48, "interface_energy_J_per_m2": 0.57, "k_mesh": [4, 2, 1], "largest_force_eV_per_angstrom": 0.055, "relaxation_settled": true, "thickest_mixed_layer_angstrom": 1.9, "contact_atoms": 78, "contact_atoms_over_3.6_angstrom_from_the_semiconductors": 40, "structure_from_the_learned_potential": {"lattice_angstrom": [[4.358, 6.152, 0.0], [-13.075, 6.152, 0.0], [-7.698, -0.544, 40.103]], "species": ["Nb", "Nb", "Nb", "Nb", "Nb", "Nb", "Nb", "Nb", "Nb", "Nb", "Nb", "Nb", "Nb", "Nb", "Nb", "Nb", "Ga", "Sb", "Nb", "Nb", "Nb", "Nb", "Nb", "Nb", "Ga", "Ga", "Nb", "Ga", "Sb", "Sb", "Sb", "Al", "Al", "Sb", "Al", "Al", "Sb", "Sb", "Sb", "Sb", "Sb", "Sb", "Ga", "Sb", "Ga", "Ga", "Ga", "Sb", "Al", "Sb", "Al", "Sb", "Al", "Sb", "Al", "Ga", "Sb", "Ga", "Sb", "Ga", "Sb", "Ga", "Sb", "Sb", "Al", "Sb", "Al", "Sb", "Al", "Sb", "Al", "Ga", "Sb", "Ga", "Sb", "Ga", "Sb", "Ga", "Sb", "Sb", "Al", "Sb", "Al", "Sb", "Al", "Sb", "Al", "Ga", "Sb", "Ga", "Sb", "Ga", "Sb", "Ga", "Sb", "Sb", "Al", "Sb", "Al", "Al", "Sb", "Sb", "Al", "Ga", "Ga", "Ga", "Sb", "Sb", "Sb", "Ga", "Sb", "Sb", "Sb", "Al", "Sb", "Al", "Sb", "Al", "Al", "Nb", "Sb", "Ga", "Sb", "Sb", "Ga", "Ga", "Nb", "Nb", "Nb", "Nb", "Nb", "Nb", "Sb", "Ga", "Nb", "Nb", "Nb", "Nb", "Nb", "Nb", "Nb", "Nb", "Nb", "Nb", "Nb", "Nb", "Nb", "Nb", "Nb", "Nb", "Nb", "Nb", "Nb", "Nb", "Nb", "Nb", "Nb", "Nb", "Nb", "Nb", "Nb", "Nb", "Nb", "Nb", "Nb", "Nb", "Nb", "Nb", "Nb", "Nb", "Nb", "Nb", "Nb", "Nb", "Nb", "Nb", "Nb", "Nb", "Nb", "Nb", "Nb", "Nb"], "cartesian_positions_angstrom": [[-2.346, 6.241, -15.8], [-6.125, 10.178, -15.597], [-5.052, 5.553, -15.566], [0.428, 7.001, -15.6], [1.604, 2.402, -15.466], [-1.19, 1.64, -15.495], [-8.761, 9.411, -15.415], [-7.738, 4.777, -15.414], [0.055, 4.414, -14.34], [-5.409, 2.983, -14.343], [-3.661, 8.318, -14.295], [-2.697, 3.682, -14.287], [2.821, 5.251, -14.173], [-11.859, 6.087, -14.098], [-6.34, 7.655, -14.071], [-9.054, 6.814, -14.027], [-5.148, 10.362, -13.174], [-1.449, 6.591, -13.131], [-4.224, 5.775, -12.878], [1.369, 7.281, -12.843], [-10.429, 8.864, -12.728], [-0.265, 2.06, -12.73], [-7.808, 9.88, -12.578], [-6.867, 4.697, -12.3], [-4.447, 3.136, -11.885], [0.921, 4.616, -11.843], [-1.888, 4.216, -11.728], [3.396, 5.768, -11.629], [-7.792, 7.306, -11.549], [-11.096, 6.452, -11.424], [-4.122, 8.306, -11.503], [-2.18, 1.896, -10.36], [-6.315, 9.298, -10.081], [-4.38, 5.1, -10.07], [1.925, 2.818, -9.933], [-6.453, 3.258, -9.842], [-8.614, 4.874, -9.63], [-8.873, 10.424, -9.605], [-0.339, 4.188, -9.416], [-6.497, 7.868, -7.721], [-2.112, 7.771, -7.71], [-2.207, 1.448, -7.703], [-8.718, 12.255, -7.602], [-10.934, 7.642, -7.605], [-0.032, 6.115, -7.599], [-4.359, 6.304, -7.565], [-8.642, 6.334, -7.475], [-8.716, 4.62, -5.448], [-6.537, 9.228, -5.448], [-4.358, 4.62, -5.448], [-6.537, 3.076, -5.448], [-8.716, 10.772, -5.448], [2.179, 3.076, -5.448], [0.0, 4.62, -5.448], [-2.179, 3.076, -5.448], [-8.716, 6.152, -3.269], [-6.537, 7.684, -3.269], [-4.358, 6.152, -3.269], [-2.179, 7.684, -3.269], [4.358, 6.152, -3.269], [-10.896, 7.684, -3.269], [0.0, 6.152, -3.269], [-2.179, 1.532, -3.269], [-8.716, 4.62, -1.09], [-6.537, 9.228, -1.09], [-4.358, 4.62, -1.09], [-6.537, 3.076, -1.09], [-8.716, 10.772, -1.09], [2.179, 3.076, -1.09], [0.0, 4.62, -1.09], [-2.179, 3.076, -1.09], [-8.716, 6.152, 1.09], [-6.537, 7.684, 1.09], [-4.358, 6.152, 1.09], [-2.179, 7.684, 1.09], [4.358, 6.152, 1.09], [-10.896, 7.684, 1.09], [0.0, 6.152, 1.09], [-2.179, 1.532, 1.09], [-8.716, 4.62, 3.269], [-6.537, 9.228, 3.269], [-4.358, 4.62, 3.269], [-6.537, 3.076, 3.269], [-8.716, 10.772, 3.269], [2.179, 3.076, 3.269], [0.0, 4.62, 3.269], [-2.179, 3.076, 3.269], [-8.716, 6.152, 5.448], [-6.537, 7.684, 5.448], [-4.358, 6.152, 5.448], [-2.179, 7.684, 5.448], [4.358, 6.152, 5.448], [-10.896, 7.684, 5.448], [0.0, 6.152, 5.448], [-2.179, 1.532, 5.448], [-8.778, 10.654, 7.503], [-6.538, 9.272, 7.54], [-8.703, 4.616, 7.569], [-6.504, 3.119, 7.578], [2.062, 3.074, 7.625], [-4.282, 4.585, 7.663], [-0.043, 4.686, 7.736], [-2.111, 2.974, 7.759], [-8.756, 6.324, 9.572], [-8.718, 12.033, 9.71], [-4.372, 6.287, 9.722], [-6.55, 7.808, 9.732], [-11.05, 7.62, 9.785], [-2.169, 7.813, 9.79], [0.005, 6.223, 9.993], [-2.022, 1.418, 10.037], [-8.703, 10.03, 11.629], [-8.932, 4.766, 11.732], [-6.68, 3.368, 11.854], [-4.575, 4.987, 12.122], [-6.318, 8.897, 12.203], [-0.9, 5.049, 12.248], [-11.171, 7.925, 12.45], [-1.02, 2.315, 12.493], [-11.171, 5.379, 13.616], [-3.415, 2.43, 13.755], [-5.806, 6.937, 13.685], [3.252, 5.339, 13.77], [-2.689, 7.839, 13.845], [-8.598, 6.384, 13.868], [0.766, 3.893, 13.943], [-3.177, 5.242, 14.75], [0.529, 1.391, 14.817], [-9.848, 8.542, 14.824], [-0.424, 6.228, 14.916], [-5.915, 4.475, 14.88], [-4.263, 9.958, 14.907], [-7.025, 9.257, 15.258], [2.198, 6.991, 15.642], [-4.648, 7.401, 16.196], [-0.884, 3.532, 16.26], [-7.357, 6.565, 16.213], [-10.128, 5.84, 16.241], [1.812, 4.334, 16.375], [-8.559, 11.331, 16.407], [-3.626, 2.872, 16.533], [-1.915, 8.164, 16.465], [-2.257, 5.591, 17.627], [-8.829, 8.696, 17.616], [-5.009, 4.903, 17.618], [-11.51, 7.909, 17.655], [-7.72, 4.042, 17.627], [0.439, 6.371, 17.761], [-6.015, 9.442, 17.824], [-1.114, 1.062, 17.953], [-3.69, 7.608, 19.051], [-6.408, 6.846, 18.997], [-0.969, 8.408, 19.156], [2.835, 4.558, 19.119], [-9.129, 6.107, 18.972], [0.124, 3.82, 19.072], [-7.494, 11.491, 19.101], [-2.592, 3.071, 19.162], [-4.049, 5.06, 20.45], [-6.755, 4.278, 20.414], [-1.33, 5.82, 20.474], [-10.563, 8.149, 20.41], [-5.102, 9.63, 20.451], [-0.207, 1.225, 20.543], [-7.858, 8.874, 20.402], [1.386, 6.584, 20.525], [-4.391, 2.452, 21.875], [-2.734, 7.807, 21.833], [-1.686, 3.257, 21.841], [-10.944, 5.522, 21.702], [-5.461, 7.031, 21.789], [-9.319, 10.914, 21.852], [-8.179, 6.289, 21.74], [1.055, 4.027, 21.853], [-0.354, 6.036, 23.279], [-3.097, 5.257, 23.231], [2.333, 6.804, 23.298], [-6.933, 9.048, 23.147], [-5.821, 4.461, 23.176], [-9.665, 8.343, 23.105], [-4.201, 9.814, 23.099], [0.679, 1.424, 23.169]]}, "structure_relaxed_in_r2scan": {"lattice_angstrom": [[4.358, 6.152, 0.0], [-13.075, 6.152, 0.0], [-7.681, -0.666, 40.036]], "species": ["Nb", "Nb", "Nb", "Nb", "Nb", "Nb", "Nb", "Nb", "Nb", "Nb", "Nb", "Nb", "Nb", "Nb", "Nb", "Nb", "Ga", "Sb", "Nb", "Nb", "Nb", "Nb", "Nb", "Nb", "Ga", "Ga", "Nb", "Ga", "Sb", "Sb", "Sb", "Al", "Al", "Sb", "Al", "Al", "Sb", "Sb", "Sb", "Sb", "Sb", "Sb", "Ga", "Sb", "Ga", "Ga", "Ga", "Sb", "Al", "Sb", "Al", "Sb", "Al", "Sb", "Al", "Ga", "Sb", "Ga", "Sb", "Ga", "Sb", "Ga", "Sb", "Sb", "Al", "Sb", "Al", "Sb", "Al", "Sb", "Al", "Ga", "Sb", "Ga", "Sb", "Ga", "Sb", "Ga", "Sb", "Sb", "Al", "Sb", "Al", "Sb", "Al", "Sb", "Al", "Ga", "Sb", "Ga", "Sb", "Ga", "Sb", "Ga", "Sb", "Sb", "Al", "Sb", "Al", "Al", "Sb", "Sb", "Al", "Ga", "Ga", "Ga", "Sb", "Sb", "Sb", "Ga", "Sb", "Sb", "Sb", "Al", "Sb", "Al", "Sb", "Al", "Al", "Nb", "Sb", "Ga", "Sb", "Sb", "Ga", "Ga", "Nb", "Nb", "Nb", "Nb", "Nb", "Nb", "Sb", "Ga", "Nb", "Nb", "Nb", "Nb", "Nb", "Nb", "Nb", "Nb", "Nb", "Nb", "Nb", "Nb", "Nb", "Nb", "Nb", "Nb", "Nb", "Nb", "Nb", "Nb", "Nb", "Nb", "Nb", "Nb", "Nb", "Nb", "Nb", "Nb", "Nb", "Nb", "Nb", "Nb", "Nb", "Nb", "Nb", "Nb", "Nb", "Nb", "Nb", "Nb", "Nb", "Nb", "Nb", "Nb", "Nb", "Nb", "Nb", "Nb"], "cartesian_positions_angstrom": [[-2.372, 6.257, -15.78], [-6.176, 10.182, -15.545], [-5.091, 5.58, -15.544], [0.41, 7.038, -15.587], [1.556, 2.419, -15.48], [-1.208, 1.672, -15.521], [-8.811, 9.445, -15.437], [-7.784, 4.794, -15.394], [0.073, 4.433, -14.329], [-5.414, 3.046, -14.312], [-3.666, 8.328, -14.276], [-2.691, 3.699, -14.279], [2.798, 5.246, -14.16], [-11.896, 6.057, -14.084], [-6.377, 7.616, -14.058], [-9.12, 6.827, -14.053], [-5.153, 10.383, -13.122], [-1.433, 6.608, -13.132], [-4.199, 5.765, -12.856], [1.405, 7.28, -12.847], [-10.443, 8.835, -12.744], [-0.287, 2.042, -12.741], [-7.827, 9.862, -12.661], [-6.861, 4.744, -12.372], [-4.439, 3.072, -11.812], [0.97, 4.59, -11.816], [-1.841, 4.18, -11.766], [3.423, 5.742, -11.603], [-7.866, 7.312, -11.534], [-11.19, 6.495, -11.363], [-4.115, 8.276, -11.5], [-2.11, 1.888, -10.324], [-6.328, 9.292, -10.034], [-4.407, 5.108, -10.091], [2.007, 2.858, -9.9], [-6.454, 3.211, -9.868], [-8.589, 4.865, -9.662], [-8.806, 10.472, -9.554], [-0.312, 4.207, -9.432], [-6.483, 7.842, -7.706], [-2.135, 7.762, -7.697], [-2.211, 1.421, -7.682], [-8.696, 12.272, -7.579], [-10.91, 7.652, -7.596], [-0.056, 6.118, -7.599], [-4.352, 6.272, -7.583], [-8.63, 6.313, -7.488], [-8.716, 4.62, -5.448], [-6.537, 9.228, -5.448], [-4.358, 4.62, -5.448], [-6.537, 3.076, -5.448], [-8.716, 10.772, -5.448], [2.179, 3.076, -5.448], [0.0, 4.62, -5.448], [-2.179, 3.076, -5.448], [-8.716, 6.152, -3.269], [-6.537, 7.684, -3.269], [-4.358, 6.152, -3.269], [-2.179, 7.684, -3.269], [4.358, 6.152, -3.269], [-10.896, 7.684, -3.269], [0.0, 6.152, -3.269], [-2.179, 1.532, -3.269], [-8.716, 4.62, -1.09], [-6.537, 9.228, -1.09], [-4.358, 4.62, -1.09], [-6.537, 3.076, -1.09], [-8.716, 10.772, -1.09], [2.179, 3.076, -1.09], [0.0, 4.62, -1.09], [-2.179, 3.076, -1.09], [-8.716, 6.152, 1.09], [-6.537, 7.684, 1.09], [-4.358, 6.152, 1.09], [-2.179, 7.684, 1.09], [4.358, 6.152, 1.09], [-10.896, 7.684, 1.09], [0.0, 6.152, 1.09], [-2.179, 1.532, 1.09], [-8.716, 4.62, 3.269], [-6.537, 9.228, 3.269], [-4.358, 4.62, 3.269], [-6.537, 3.076, 3.269], [-8.716, 10.772, 3.269], [2.179, 3.076, 3.269], [0.0, 4.62, 3.269], [-2.179, 3.076, 3.269], [-8.716, 6.152, 5.448], [-6.537, 7.684, 5.448], [-4.358, 6.152, 5.448], [-2.179, 7.684, 5.448], [4.358, 6.152, 5.448], [-10.896, 7.684, 5.448], [0.0, 6.152, 5.448], [-2.179, 1.532, 5.448], [-8.753, 10.668, 7.508], [-6.515, 9.269, 7.553], [-8.696, 4.648, 7.585], [-6.51, 3.133, 7.566], [2.096, 3.065, 7.639], [-4.274, 4.587, 7.65], [-0.007, 4.697, 7.726], [-2.088, 2.994, 7.744], [-8.73, 6.319, 9.63], [-8.713, 12.032, 9.726], [-4.344, 6.25, 9.735], [-6.512, 7.783, 9.722], [-11.036, 7.602, 9.797], [-2.151, 7.789, 9.738], [0.042, 6.246, 9.978], [-1.988, 1.456, 10.018], [-8.721, 10.04, 11.629], [-8.895, 4.758, 11.785], [-6.662, 3.319, 11.8], [-4.619, 4.983, 12.157], [-6.323, 8.933, 12.176], [-0.855, 5.136, 12.245], [-11.044, 7.981, 12.447], [-0.999, 2.417, 12.447], [-11.205, 5.423, 13.682], [-3.412, 2.47, 13.69], [-5.825, 7.017, 13.692], [3.265, 5.353, 13.81], [-2.748, 7.887, 13.847], [-8.603, 6.425, 13.875], [0.74, 3.931, 13.944], [-3.184, 5.264, 14.773], [0.552, 1.449, 14.811], [-9.869, 8.564, 14.899], [-0.451, 6.277, 14.951], [-5.936, 4.54, 14.921], [-4.266, 10.028, 14.992], [-7.042, 9.278, 15.282], [2.183, 7.024, 15.618], [-4.666, 7.44, 16.214], [-0.894, 3.598, 16.286], [-7.354, 6.588, 16.242], [-10.155, 5.865, 16.277], [1.822, 4.354, 16.369], [-8.573, 11.37, 16.46], [-3.662, 2.894, 16.484], [-1.936, 8.178, 16.476], [-2.258, 5.605, 17.66], [-8.837, 8.7, 17.645], [-5.02, 4.908, 17.645], [-11.52, 7.93, 17.695], [-7.711, 4.063, 17.676], [0.43, 6.385, 17.744], [-6.017, 9.48, 17.843], [-1.13, 1.093, 17.936], [-3.717, 7.61, 19.054], [-6.417, 6.838, 19.012], [-0.977, 8.396, 19.144], [2.813, 4.552, 19.127], [-9.145, 6.1, 18.992], [0.108, 3.827, 19.091], [-7.53, 11.495, 19.111], [-2.618, 3.067, 19.135], [-4.06, 5.033, 20.436], [-6.778, 4.249, 20.39], [-1.339, 5.811, 20.452], [-10.593, 8.118, 20.402], [-5.131, 9.61, 20.438], [-0.231, 1.198, 20.529], [-7.89, 8.838, 20.407], [1.373, 6.572, 20.49], [-4.394, 2.414, 21.831], [-2.747, 7.759, 21.773], [-1.692, 3.215, 21.802], [-10.966, 5.467, 21.687], [-5.467, 6.987, 21.744], [-9.354, 10.864, 21.838], [-8.179, 6.233, 21.716], [1.048, 3.988, 21.846], [-0.364, 5.97, 23.219], [-3.104, 5.173, 23.187], [2.311, 6.736, 23.245], [-6.941, 8.976, 23.106], [-5.834, 4.399, 23.118], [-9.676, 8.265, 23.058], [-4.191, 9.764, 23.051], [0.67, 1.342, 23.152]]}}, {"contact_face": "(110)", "contact_strains_percent": [6.6, -6.8], "area_angstrom2": 53.6, "formula": "Al13Ga15Nb44Sb26", "electron_barrier_eV": 0.14, "hole_barrier_eV": 0.71, "interface_energy_J_per_m2": 0.65, "k_mesh": [4, 4, 1], "largest_force_eV_per_angstrom": 0.055, "relaxation_settled": true, "thickest_mixed_layer_angstrom": 0.4, "contact_atoms": 44, "contact_atoms_over_3.6_angstrom_from_the_semiconductors": 28, "structure_from_the_learned_potential": {"lattice_angstrom": [[4.358, 6.152, 0.0], [-4.358, 6.152, 0.0], [-2.864, 0.098, 42.843]], "species": ["Nb", "Nb", "Nb", "Nb", "Nb", "Nb", "Nb", "Nb", "Nb", "Nb", "Nb", "Nb", "Nb", "Nb", "Ga", "Al", "Ga", "Sb", "Nb", "Sb", "Al", "Sb", "Sb", "Al", "Sb", "Ga", "Sb", "Ga", "Sb", "Al", "Sb", "Al", "Ga", "Sb", "Ga", "Sb", "Sb", "Al", "Sb", "Al", "Ga", "Sb", "Ga", "Sb", "Sb", "Al", "Sb", "Al", "Ga", "Sb", "Ga", "Sb", "Al", "Al", "Sb", "Sb", "Ga", "Ga", "Sb", "Sb", "Sb", "Sb", "Al", "Al", "Sb", "Nb", "Sb", "Ga", "Ga", "Ga", "Nb", "Nb", "Nb", "Nb", "Nb", "Nb", "Nb", "Nb", "Nb", "Nb", "Nb", "Nb", "Nb", "Nb", "Nb", "Nb", "Nb", "Nb", "Nb", "Nb", "Nb", "Nb", "Nb", "Nb", "Nb", "Nb", "Nb", "Nb"], "cartesian_positions_angstrom": [[-3.693, 5.403, -16.809], [0.051, 8.914, -16.814], [1.838, 4.517, -16.813], [-0.6, 6.283, -16.781], [1.23, 1.89, -16.747], [2.5, 7.154, -16.742], [-1.234, 3.629, -16.71], [-0.885, 11.037, -14.624], [-1.566, 8.514, -14.49], [-2.112, 5.872, -14.459], [0.284, 4.079, -14.381], [0.95, 6.704, -14.359], [1.559, 9.373, -14.304], [-0.377, 1.391, -14.287], [-3.683, 5.244, -12.431], [2.072, 4.883, -12.344], [-0.562, 5.945, -12.198], [-3.02, 7.96, -12.111], [-0.368, 8.982, -12.078], [2.209, 7.714, -11.923], [2.225, 3.153, -9.886], [-0.004, 4.677, -9.847], [0.15, 10.837, -9.792], [-2.126, 3.057, -9.7], [-2.166, 7.757, -7.684], [-0.048, 6.141, -7.625], [2.148, 7.645, -7.59], [0.018, 0.082, -7.562], [0.0, 10.772, -5.448], [2.179, 3.076, -5.448], [0.0, 4.62, -5.448], [-2.179, 3.076, -5.448], [4.358, 6.152, -3.269], [-2.179, 7.684, -3.269], [0.0, 6.152, -3.269], [2.179, 7.684, -3.269], [0.0, 10.772, -1.09], [2.179, 3.076, -1.09], [0.0, 4.62, -1.09], [-2.179, 3.076, -1.09], [4.358, 6.152, 1.09], [-2.179, 7.684, 1.09], [0.0, 6.152, 1.09], [2.179, 7.684, 1.09], [0.0, 10.772, 3.269], [2.179, 3.076, 3.269], [0.0, 4.62, 3.269], [-2.179, 3.076, 3.269], [4.358, 6.152, 5.448], [-2.179, 7.684, 5.448], [0.0, 6.152, 5.448], [2.179, 7.684, 5.448], [-2.186, 9.224, 7.601], [2.181, 9.229, 7.62], [-0.006, 10.749, 7.629], [0.002, 4.608, 7.632], [-0.017, 6.182, 9.772], [-4.352, 6.14, 9.787], [-2.195, 7.672, 9.769], [2.182, 7.663, 9.819], [-0.005, 4.599, 11.933], [-0.023, 10.743, 11.964], [-2.193, 9.137, 11.978], [2.187, 9.094, 12.039], [-2.177, 7.409, 14.039], [-2.173, 4.511, 14.265], [1.16, 7.93, 14.332], [-0.651, 11.425, 14.458], [0.626, 5.043, 14.519], [-0.295, 2.405, 14.647], [-0.457, 7.236, 16.496], [-3.493, 6.406, 16.527], [0.337, 9.902, 16.552], [1.592, 2.912, 16.582], [2.177, 5.561, 16.597], [-0.911, 4.588, 16.695], [2.688, 8.183, 16.819], [-1.287, 9.464, 18.908], [-1.916, 6.828, 18.924], [0.583, 5.062, 18.96], [3.7, 5.953, 18.97], [1.161, 7.7, 18.985], [-2.565, 4.196, 18.994], [-0.007, 2.428, 19.008], [-0.359, 7.255, 21.324], [0.249, 9.898, 21.324], [-3.466, 6.384, 21.32], [1.515, 2.868, 21.319], [2.133, 5.508, 21.33], [2.751, 8.142, 21.358], [-0.985, 4.62, 21.335], [1.188, 7.694, 23.719], [-2.545, 4.176, 23.72], [-1.918, 6.817, 23.71], [-1.28, 9.454, 23.714], [3.684, 5.946, 23.701], [-0.052, 2.426, 23.698], [0.576, 5.057, 23.682]]}, "structure_relaxed_in_r2scan": {"lattice_angstrom": [[4.358, 6.152, 0.0], [-4.358, 6.152, 0.0], [-2.92, 0.111, 42.72]], "species": ["Nb", "Nb", "Nb", "Nb", "Nb", "Nb", "Nb", "Nb", "Nb", "Nb", "Nb", "Nb", "Nb", "Nb", "Ga", "Al", "Ga", "Sb", "Nb", "Sb", "Al", "Sb", "Sb", "Al", "Sb", "Ga", "Sb", "Ga", "Sb", "Al", "Sb", "Al", "Ga", "Sb", "Ga", "Sb", "Sb", "Al", "Sb", "Al", "Ga", "Sb", "Ga", "Sb", "Sb", "Al", "Sb", "Al", "Ga", "Sb", "Ga", "Sb", "Al", "Al", "Sb", "Sb", "Ga", "Ga", "Sb", "Sb", "Sb", "Sb", "Al", "Al", "Sb", "Nb", "Sb", "Ga", "Ga", "Ga", "Nb", "Nb", "Nb", "Nb", "Nb", "Nb", "Nb", "Nb", "Nb", "Nb", "Nb", "Nb", "Nb", "Nb", "Nb", "Nb", "Nb", "Nb", "Nb", "Nb", "Nb", "Nb", "Nb", "Nb", "Nb", "Nb", "Nb", "Nb"], "cartesian_positions_angstrom": [[-3.674, 5.379, -16.793], [0.083, 8.902, -16.814], [1.85, 4.494, -16.809], [-0.58, 6.263, -16.741], [1.281, 1.853, -16.7], [2.522, 7.122, -16.755], [-1.203, 3.596, -16.667], [-0.878, 11.016, -14.644], [-1.581, 8.476, -14.478], [-2.127, 5.842, -14.469], [0.267, 4.034, -14.338], [0.94, 6.687, -14.367], [1.546, 9.346, -14.288], [-0.374, 1.377, -14.278], [-3.667, 5.234, -12.424], [2.109, 4.901, -12.368], [-0.561, 5.919, -12.212], [-3.018, 7.936, -12.079], [-0.353, 8.953, -12.086], [2.208, 7.688, -11.939], [2.174, 3.272, -9.907], [-0.073, 4.731, -9.828], [0.174, 10.792, -9.759], [-2.122, 3.012, -9.703], [-2.194, 7.793, -7.7], [-0.082, 6.176, -7.605], [2.152, 7.625, -7.571], [0.027, 0.07, -7.557], [0.0, 10.772, -5.448], [2.179, 3.076, -5.448], [0.0, 4.62, -5.448], [-2.179, 3.076, -5.448], [4.358, 6.152, -3.269], [-2.179, 7.684, -3.269], [0.0, 6.152, -3.269], [2.179, 7.684, -3.269], [0.0, 10.772, -1.09], [2.179, 3.076, -1.09], [0.0, 4.62, -1.09], [-2.179, 3.076, -1.09], [4.358, 6.152, 1.09], [-2.179, 7.684, 1.09], [0.0, 6.152, 1.09], [2.179, 7.684, 1.09], [0.0, 10.772, 3.269], [2.179, 3.076, 3.269], [0.0, 4.62, 3.269], [-2.179, 3.076, 3.269], [4.358, 6.152, 5.448], [-2.179, 7.684, 5.448], [0.0, 6.152, 5.448], [2.179, 7.684, 5.448], [-2.195, 9.216, 7.62], [2.168, 9.235, 7.63], [-0.021, 10.767, 7.624], [-0.007, 4.621, 7.635], [-0.02, 6.14, 9.818], [-4.378, 6.157, 9.784], [-2.196, 7.648, 9.767], [2.154, 7.665, 9.8], [-0.043, 4.551, 11.981], [-0.079, 10.749, 11.946], [-2.233, 9.106, 11.979], [2.087, 9.11, 12.011], [-2.14, 7.452, 14.099], [-2.15, 4.556, 14.263], [1.307, 7.874, 14.348], [-0.579, 11.399, 14.461], [0.638, 5.012, 14.539], [-0.242, 2.441, 14.694], [-0.417, 7.256, 16.504], [-3.477, 6.415, 16.542], [0.364, 9.91, 16.55], [1.631, 2.958, 16.602], [2.221, 5.576, 16.595], [-0.915, 4.645, 16.699], [2.733, 8.2, 16.84], [-1.276, 9.486, 18.902], [-1.913, 6.835, 18.907], [0.578, 5.098, 18.924], [3.706, 5.964, 18.988], [1.181, 7.703, 18.991], [-2.562, 4.186, 19.02], [0.012, 2.444, 19.017], [-0.363, 7.272, 21.282], [0.247, 9.898, 21.295], [-3.459, 6.375, 21.287], [1.497, 2.88, 21.259], [2.124, 5.501, 21.282], [2.758, 8.129, 21.315], [-0.993, 4.639, 21.293], [1.177, 7.717, 23.653], [-2.536, 4.164, 23.652], [-1.94, 6.827, 23.646], [-1.293, 9.443, 23.618], [3.669, 5.936, 23.657], [-0.049, 2.415, 23.629], [0.571, 5.072, 23.611]]}}, {"contact_face": "(100)", "contact_strains_percent": [-1.0, -6.9], "area_angstrom2": 80.4, "formula": "Al18Ga21Nb67Sb40", "electron_barrier_eV": 0.37, "hole_barrier_eV": 0.48, "interface_energy_J_per_m2": 0.45, "k_mesh": [4, 2, 1], "largest_force_eV_per_angstrom": 0.104, "relaxation_settled": true, "thickest_mixed_layer_angstrom": 0.2, "contact_atoms": 67, "contact_atoms_over_3.6_angstrom_from_the_semiconductors": 41, "structure_from_the_learned_potential": {"lattice_angstrom": [[0.0, 6.152, 0.0], [-13.075, 0.0, 0.0], [1.652, 1.379, 42.451]], "species": ["Nb", "Nb", "Nb", "Nb", "Nb", "Nb", "Nb", "Nb", "Nb", "Nb", "Nb", "Nb", "Nb", "Nb", "Nb", "Nb", "Ga", "Ga", "Ga", "Nb", "Nb", "Sb", "Sb", "Sb", "Sb", "Sb", "Sb", "Al", "Al", "Al", "Ga", "Sb", "Sb", "Sb", "Ga", "Ga", "Sb", "Al", "Sb", "Al", "Sb", "Al", "Ga", "Sb", "Ga", "Sb", "Ga", "Sb", "Sb", "Al", "Sb", "Al", "Sb", "Al", "Ga", "Sb", "Ga", "Sb", "Ga", "Sb", "Sb", "Al", "Sb", "Al", "Sb", "Al", "Ga", "Sb", "Ga", "Sb", "Ga", "Sb", "Al", "Sb", "Sb", "Al", "Sb", "Al", "Ga", "Ga", "Sb", "Sb", "Sb", "Ga", "Al", "Al", "Al", "Sb", "Sb", "Sb", "Sb", "Sb", "Sb", "Nb", "Sb", "Ga", "Ga", "Ga", "Nb", "Nb", "Nb", "Nb", "Nb", "Nb", "Nb", "Nb", "Nb", "Nb", "Nb", "Nb", "Nb", "Nb", "Nb", "Nb", "Nb", "Nb", "Nb", "Nb", "Nb", "Nb", "Nb", "Nb", "Nb", "Nb", "Nb", "Nb", "Nb", "Nb", "Nb", "Nb", "Nb", "Nb", "Nb", "Nb", "Nb", "Nb", "Nb", "Nb", "Nb", "Nb", "Nb", "Nb", "Nb", "Nb", "Nb", "Nb"], "cartesian_positions_angstrom": [[-8.717, 5.228, -15.944], [-2.177, 2.092, -15.834], [-11.994, 2.12, -15.857], [-5.435, 2.118, -15.844], [-11.971, 5.199, -15.831], [-5.457, 5.196, -15.818], [-8.716, 2.151, -15.841], [-2.175, 5.169, -15.739], [-7.122, 0.581, -14.109], [-10.304, 0.583, -14.116], [-7.121, 3.73, -14.092], [-10.314, 3.731, -14.096], [-3.807, 0.62, -14.04], [-0.546, 0.62, -14.045], [-3.802, 3.584, -14.015], [-0.54, 3.587, -14.015], [-5.353, 5.207, -12.513], [-12.071, 5.216, -12.51], [-8.722, 5.314, -12.423], [-8.714, 2.284, -12.404], [-2.169, 5.13, -12.325], [-5.725, 2.074, -12.191], [-11.702, 2.068, -12.189], [-2.174, 2.031, -12.138], [-4.333, 4.825, -9.867], [-8.709, 4.45, -9.87], [-0.007, 4.821, -9.864], [-6.388, 3.066, -9.755], [-11.028, 3.062, -9.758], [-2.172, 3.215, -9.737], [-8.715, 6.096, -7.668], [-2.175, 1.584, -7.63], [-6.536, 1.502, -7.622], [-10.889, 1.503, -7.621], [-4.338, 0.038, -7.6], [-0.013, 0.038, -7.6], [-8.716, 4.62, -5.448], [-10.896, 3.076, -5.448], [-4.358, 4.62, -5.448], [-6.537, 3.076, -5.448], [0.0, 4.62, -5.448], [-2.179, 3.076, -5.448], [-8.716, 0.0, -3.269], [-10.896, 1.532, -3.269], [-4.358, 0.0, -3.269], [-6.537, 1.532, -3.269], [0.0, 0.0, -3.269], [-2.179, 1.532, -3.269], [-8.716, 4.62, -1.09], [-10.896, 3.076, -1.09], [-4.358, 4.62, -1.09], [-6.537, 3.076, -1.09], [0.0, 4.62, -1.09], [-2.179, 3.076, -1.09], [-8.716, 0.0, 1.09], [-10.896, 1.532, 1.09], [-4.358, 0.0, 1.09], [-6.537, 1.532, 1.09], [0.0, 0.0, 1.09], [-2.179, 1.532, 1.09], [-8.716, 4.62, 3.269], [-10.896, 3.076, 3.269], [-4.358, 4.62, 3.269], [-6.537, 3.076, 3.269], [0.0, 4.62, 3.269], [-2.179, 3.076, 3.269], [-8.716, 0.0, 5.448], [-10.896, 1.532, 5.448], [-4.358, 0.0, 5.448], [-6.537, 1.532, 5.448], [0.0, 0.0, 5.448], [-2.179, 1.532, 5.448], [-2.186, 3.104, 7.585], [-4.374, 4.607, 7.625], [-13.07, 4.605, 7.624], [-10.883, 3.064, 7.631], [-8.719, 4.619, 7.64], [-6.559, 3.061, 7.633], [-0.019, 0.039, 9.76], [-4.358, 0.041, 9.762], [-2.187, 1.568, 9.75], [-10.894, 1.492, 9.802], [-6.555, 1.496, 9.81], [-8.724, 6.075, 9.887], [-2.187, 3.166, 11.871], [-11.063, 3.041, 11.956], [-6.387, 3.048, 11.966], [-0.048, 4.781, 12.017], [-8.727, 4.445, 12.016], [-4.323, 4.784, 12.02], [-2.185, 1.88, 14.239], [-11.957, 1.923, 14.34], [-5.5, 1.919, 14.344], [-2.188, 4.985, 14.508], [-8.736, 1.909, 14.575], [-12.194, 5.022, 14.669], [-8.744, 5.08, 14.664], [-5.264, 5.019, 14.671], [-3.761, 3.424, 16.245], [-0.612, 3.422, 16.254], [-0.619, 0.444, 16.276], [-3.762, 0.445, 16.267], [-7.032, 3.534, 16.243], [-10.437, 3.529, 16.259], [-10.465, 0.362, 16.27], [-7.006, 0.359, 16.259], [-8.729, 1.944, 17.932], [-2.186, 5.007, 17.99], [-8.729, 5.025, 17.992], [-5.438, 1.944, 18.014], [-12.016, 1.942, 18.038], [-5.43, 5.017, 18.021], [-12.022, 5.015, 18.044], [-2.187, 1.931, 18.104], [-10.348, 3.479, 19.692], [-7.094, 3.484, 19.671], [-3.82, 3.482, 19.727], [-0.547, 3.478, 19.745], [-10.351, 0.41, 19.695], [-7.095, 0.414, 19.674], [-3.818, 0.393, 19.729], [-0.549, 0.389, 19.746], [-11.973, 1.94, 21.468], [-8.715, 1.953, 21.412], [-5.451, 1.95, 21.435], [-2.174, 1.936, 21.489], [-11.981, 5.015, 21.466], [-8.715, 5.029, 21.406], [-5.442, 5.026, 21.433], [-2.175, 5.011, 21.487], [-0.532, 0.398, 23.212], [-10.346, 0.414, 23.168], [-7.073, 0.426, 23.135], [-3.796, 0.411, 23.189], [-0.531, 3.474, 23.211], [-10.337, 3.49, 23.165], [-7.072, 3.503, 23.128], [-3.805, 3.486, 23.187], [-2.16, 5.025, 24.952], [-11.971, 5.027, 24.94], [-8.704, 5.042, 24.877], [-5.429, 5.04, 24.89], [-2.159, 1.934, 24.947], [-11.973, 1.936, 24.937], [-8.703, 1.976, 24.872], [-5.429, 1.975, 24.883]]}, "structure_relaxed_in_r2scan": {"lattice_angstrom": [[0.0, 6.152, 0.0], [-13.075, 0.0, 0.0], [1.631, 1.398, 42.378]], "species": ["Nb", "Nb", "Nb", "Nb", "Nb", "Nb", "Nb", "Nb", "Nb", "Nb", "Nb", "Nb", "Nb", "Nb", "Nb", "Nb", "Ga", "Ga", "Ga", "Nb", "Nb", "Sb", "Sb", "Sb", "Sb", "Sb", "Sb", "Al", "Al", "Al", "Ga", "Sb", "Sb", "Sb", "Ga", "Ga", "Sb", "Al", "Sb", "Al", "Sb", "Al", "Ga", "Sb", "Ga", "Sb", "Ga", "Sb", "Sb", "Al", "Sb", "Al", "Sb", "Al", "Ga", "Sb", "Ga", "Sb", "Ga", "Sb", "Sb", "Al", "Sb", "Al", "Sb", "Al", "Ga", "Sb", "Ga", "Sb", "Ga", "Sb", "Al", "Sb", "Sb", "Al", "Sb", "Al", "Ga", "Ga", "Sb", "Sb", "Sb", "Ga", "Al", "Al", "Al", "Sb", "Sb", "Sb", "Sb", "Sb", "Sb", "Nb", "Sb", "Ga", "Ga", "Ga", "Nb", "Nb", "Nb", "Nb", "Nb", "Nb", "Nb", "Nb", "Nb", "Nb", "Nb", "Nb", "Nb", "Nb", "Nb", "Nb", "Nb", "Nb", "Nb", "Nb", "Nb", "Nb", "Nb", "Nb", "Nb", "Nb", "Nb", "Nb", "Nb", "Nb", "Nb", "Nb", "Nb", "Nb", "Nb", "Nb", "Nb", "Nb", "Nb", "Nb", "Nb", "Nb", "Nb", "Nb", "Nb", "Nb", "Nb", "Nb"], "cartesian_positions_angstrom": [[-8.716, 5.201, -15.952], [-2.176, 2.081, -15.818], [-11.99, 2.102, -15.848], [-5.439, 2.101, -15.832], [-11.976, 5.179, -15.799], [-5.45, 5.18, -15.784], [-8.717, 2.128, -15.868], [-2.176, 5.152, -15.74], [-7.114, 0.584, -14.109], [-10.309, 0.586, -14.119], [-7.111, 3.707, -14.111], [-10.326, 3.709, -14.114], [-3.806, 0.621, -14.026], [-0.551, 0.621, -14.039], [-3.81, 3.564, -14.0], [-0.544, 3.564, -14.012], [-5.372, 5.195, -12.499], [-12.062, 5.201, -12.502], [-8.718, 5.287, -12.427], [-8.718, 2.244, -12.42], [-2.183, 5.11, -12.262], [-5.725, 2.073, -12.17], [-11.707, 2.069, -12.179], [-2.172, 2.019, -12.126], [-4.328, 4.84, -9.87], [-8.715, 4.464, -9.876], [-0.02, 4.839, -9.872], [-6.382, 3.092, -9.753], [-11.045, 3.086, -9.759], [-2.174, 3.215, -9.721], [-8.715, 6.096, -7.67], [-2.176, 1.584, -7.624], [-6.538, 1.508, -7.629], [-10.891, 1.508, -7.63], [-4.34, 0.045, -7.597], [-0.012, 0.043, -7.598], [-8.716, 4.62, -5.448], [-10.896, 3.076, -5.448], [-4.358, 4.62, -5.448], [-6.537, 3.076, -5.448], [0.0, 4.62, -5.448], [-2.179, 3.076, -5.448], [-8.716, 0.0, -3.269], [-10.896, 1.532, -3.269], [-4.358, 0.0, -3.269], [-6.537, 1.532, -3.269], [0.0, 0.0, -3.269], [-2.179, 1.532, -3.269], [-8.716, 4.62, -1.09], [-10.896, 3.076, -1.09], [-4.358, 4.62, -1.09], [-6.537, 3.076, -1.09], [0.0, 4.62, -1.09], [-2.179, 3.076, -1.09], [-8.716, 0.0, 1.09], [-10.896, 1.532, 1.09], [-4.358, 0.0, 1.09], [-6.537, 1.532, 1.09], [0.0, 0.0, 1.09], [-2.179, 1.532, 1.09], [-8.716, 4.62, 3.269], [-10.896, 3.076, 3.269], [-4.358, 4.62, 3.269], [-6.537, 3.076, 3.269], [0.0, 4.62, 3.269], [-2.179, 3.076, 3.269], [-8.716, 0.0, 5.448], [-10.896, 1.532, 5.448], [-4.358, 0.0, 5.448], [-6.537, 1.532, 5.448], [0.0, 0.0, 5.448], [-2.179, 1.532, 5.448], [-2.182, 3.105, 7.595], [-4.367, 4.619, 7.627], [-13.071, 4.619, 7.627], [-10.884, 3.072, 7.64], [-8.719, 4.637, 7.648], [-6.554, 3.072, 7.64], [-0.017, 0.038, 9.774], [-4.348, 0.038, 9.775], [-2.183, 1.57, 9.768], [-10.899, 1.502, 9.816], [-6.542, 1.502, 9.815], [-8.722, 6.107, 9.888], [-2.184, 3.159, 11.886], [-11.059, 3.045, 11.97], [-6.379, 3.051, 11.966], [-0.051, 4.783, 12.031], [-8.722, 4.449, 11.973], [-4.312, 4.787, 12.033], [-2.182, 1.888, 14.281], [-11.901, 1.93, 14.378], [-5.542, 1.947, 14.376], [-2.177, 4.983, 14.462], [-8.73, 1.85, 14.522], [-12.186, 5.038, 14.665], [-8.737, 5.078, 14.564], [-5.254, 5.028, 14.673], [-3.759, 3.423, 16.259], [-0.592, 3.422, 16.26], [-0.611, 0.464, 16.289], [-3.761, 0.468, 16.279], [-7.051, 3.544, 16.281], [-10.409, 3.539, 16.296], [-10.454, 0.329, 16.33], [-6.992, 0.332, 16.308], [-8.722, 1.934, 17.919], [-2.181, 5.009, 18.015], [-8.718, 5.014, 18.009], [-5.434, 1.948, 18.024], [-12.006, 1.939, 18.046], [-5.415, 5.017, 18.009], [-12.023, 5.011, 18.037], [-2.183, 1.935, 18.119], [-10.348, 3.469, 19.672], [-7.09, 3.476, 19.651], [-3.815, 3.485, 19.725], [-0.544, 3.481, 19.742], [-10.352, 0.406, 19.676], [-7.083, 0.413, 19.648], [-3.811, 0.389, 19.737], [-0.547, 0.384, 19.757], [-11.982, 1.932, 21.458], [-8.714, 1.948, 21.392], [-5.462, 1.946, 21.42], [-2.168, 1.928, 21.496], [-12.001, 5.012, 21.456], [-8.718, 5.028, 21.373], [-5.439, 5.027, 21.418], [-2.174, 5.01, 21.458], [-0.543, 0.39, 23.218], [-10.36, 0.411, 23.12], [-7.088, 0.424, 23.106], [-3.793, 0.404, 23.158], [-0.538, 3.47, 23.198], [-10.334, 3.482, 23.126], [-7.09, 3.5, 23.106], [-3.824, 3.48, 23.166], [-2.174, 5.025, 24.915], [-11.98, 5.027, 24.889], [-8.724, 5.034, 24.831], [-5.448, 5.03, 24.839], [-2.178, 1.927, 24.925], [-11.982, 1.928, 24.911], [-8.719, 1.971, 24.837], [-5.442, 1.97, 24.86]]}}], "notes_on_the_results": {"notes": ["at electron barriers under 0.15 eV the Fermi level is inside r²SCAN's own conduction band, whose electrons may hold the barrier up", "in 1 of its 3 cells the two crystals have mixed, so the interface isn't abrupt: the barrier there is that of the mixed layer found, and not of the contact's own crystal and face, and the interface energy includes the heat of that reaction, as far as this thin cell and short search let it go", "the search could add or remove atoms at the chemical potentials given, as if from a reservoir, and the interface energy includes what that gained; had the two crystals been their only source, with pure elements left over or the alloy's proportions shifted, the same cells would give 0.59 J/m², or less if those elements reacted in turn"]}, "run_times": ["structure search with the learned potential PET-MAD, 5 runs (98 to 182 atoms): 355 to 1,350 s each on 16 vCPUs (AMD EPYC, Intel Xeon).", "r²SCAN relaxation in our DFT code (182 atoms): 297 s on 60 vCPUs (AMD EPYC).", "r²SCAN single point in our DFT code (182 atoms): 809 s on 60 vCPUs (Intel Xeon).", "r²SCAN relaxation in our DFT code, 2 runs (98 to 146 atoms): 94 to 259 s each on 16 vCPUs (AMD EPYC, Intel Xeon).", "r²SCAN single point in our DFT code, 2 runs (98 to 146 atoms): 194 to 350 s each on 16 vCPUs (AMD EPYC, Intel Xeon)."]}